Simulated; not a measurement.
{"formula": "GaN", "space_group": "F-43m", "property": "surface energy and band edges", "of": {"face": "(3 3 1)", "terminations": ["N, with Ga at 0.26 Å beneath it as cut", "Ga, with N at 0.26 Å beneath it as cut"]}, "method": {"name": "r²SCAN on a slab", "program": "dft"}, "notes": ["The cut breaks 13.6 Ga–N (1.95 Å) bonds per nm², for the two new faces together.", "The slab's two sides differ, so its energy and stress are their means, and any pair of numbers is in the order of the terminations.", "The slab is bare and stoichiometric. A learned potential (PET-OMat) chose its cut.", "The remaining notes are on the crystal's structure and ground state.", "The gap in r²SCAN is typically 20 to 30% too narrow, by our tests."], "caution": "Some of these results are doubtful; see the notes after them.", "structure": {"cell": {"a": 4.498}, "sites": [["Ga", "4a", 0, 0, 0], ["N", "4c", 0.25, 0.25, 0.25]], "relaxed_in": "r²SCAN", "starting_structure": "a calculated one from the Open Quantum Materials Database", "slab": {"atoms": 40, "thickness_A": 20.6, "surface_cell": {"a": 3.18, "b": 7.11, "gamma": 77.1}}}, "values": {"mean_surface_energy_J_per_m2": null, "ionisation_energy_eV": null, "electron_affinity_eV": null}, "ground_state": {"method": "r²SCAN", "program": "dft", "energy_above_hull_meV_per_atom": 7, "magnetic_order": "none"}, "notes_on_the_results": {"notes": ["As cut, the slab has an electric field inside, from a polar cut or from charge that passes between its sides, and it wasn't relaxed. Another termination of this face needn't have one. Such a field tilts a slab's levels, and makes its energy depend on its thickness. So its figures are unreliable, and none is given as a value.", "The remaining notes are on the crystal's structure and ground state.", "The crystal lies 7 meV per atom above another structure of this formula, one from the Materials Project in space group P6_3mc."], "on_the_method": {"known_error": "None applies, since it gives no value."}}, "run_times": {"this_property": ["The learned potential PET-OMat, first guess at the structure, which DFT may not use (2 atoms): 5 s on 4 vCPUs (AMD EPYC).", "The learned potential PET-OMat, screening and relaxations of candidate slabs, 5 runs (at most 128 atoms): from 23 s to 88 s (both of those: 1 face) on 16 vCPUs, summing to 4.5 min.", "r²SCAN relaxation in a fixed cell, 2 runs (24 k-points, cell with vacuum, 4 steps): 28 s (20 atoms) and 68 s (28 atoms) on 16 vCPUs (Intel Xeon).", "r²SCAN single point, 12 runs: from 4 s (2 atoms, 504 k-points) to 75 s (16 atoms, 289 k-points, cell with vacuum) on 4 vCPUs, summing to 4.4 min.", "r²SCAN single point, 12 runs: from 14 s (4 atoms, 4,320 k-points) to 8.7 min (84 atoms, 63 k-points, cell with vacuum) on 16 vCPUs, summing to 25 min.", "r²SCAN single point with band energies (28 atoms, 35 k-points, bands at 44 k-points, cell with vacuum): 38 s on 16 vCPUs (AMD EPYC).", "r²SCAN single point with band energies (2 atoms, 7×7×7 k-mesh, bands at 1 k-point): 2 s on 4 vCPUs (AMD EPYC).", "HSE06 single point, 2 runs: 2 s (2 atoms, 7×7×7 k-mesh) and 61 s (20 atoms, 12 k-points, cell with vacuum) on 16 vCPUs (AMD EPYC).", "Together these used 9.0 vCPU-hours.", "These runs were for 6 cuts of its faces together."]}}